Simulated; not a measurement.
{"formula": "TaNb", "space_group": "Fd-3m", "property": "optical response and colour of a metal", "method": {"name": "r²SCAN", "program": "dft", "known_error": "In our tests on 21 metals, its reflectance near 633 nm missed the measured one by 4 percentage points in the median, but by 19 to 28 in copper, TiN and AuAl₂, and in an earlier test by 38 in VN."}, "notes": ["The spectrum is that of independent particles, without local fields or spin–orbit coupling. The free electrons' damping isn't calculated, but taken as 0.1 eV. The transitions between bands are smeared by 0.1 eV, and their lifetimes, which would smooth peaks and dips, are left out.", "A reflectance is a flat surface's at normal incidence, and the colour is that of its mirror reflection in daylight. They and ε are means over polarisations. The film is free-standing and has that mean ε, and the sunlight is AM1.5G. The sphere is far smaller than the wavelength, and a value for a range is a mean over photon energy. The dip is the lowest clear local minimum from 390 to 750 nm, and its place is only rough.", "The lowest plasmon is taken as the first energy at which ε₁ rises through zero with an ε₂ under 2, or under 5 if that zero is sharp. The strongest peak of energy loss can lie far higher. Over 8 eV ε₁ often grazes zero, so the plasmon can be many eV wide, and another zero could have counted. Its energy hasn't been tested against measurement."], "values": {"unscreened_plasma_energy_of_free_electrons_eV": 8.87, "lowest_plasmon_eV": 10.11, "interband_onset_eV": null, "reflectance_percent": {"450 nm": 49, "550 nm": 44, "633 nm": 47, "650 nm": 50}, "permittivity_at_633_nm": {"ε1": -1.7, "ε2": 11}, "dip_in_reflectance": {"wavelength_nm": 590, "reflectance_percent": 43}, "interband_ε2": {"0.5 eV": 7.3, "0.75 eV": 5.0, "1 eV": 6.6, "1.25 eV": 8.6, "1.5 eV": 8.9, "2 eV": 9.9, "3 eV": 19, "5 eV": 21}, "plasmonic_quality_−ε1/ε2_at_633_nm": 0.16, "colour_CIELAB": {"L*": 73, "a*": 2, "b*": -5, "C*": 5}, "sunlight_absorbed_by_an_opaque_piece_percent": 32, "daylight_through_a_10_nm_film_percent": 32, "absorption_of_a_small_sphere_in_water_um2_per_um3": {"400 to 700 nm": 15, "700 to 1350 nm": 4.5}, "mean_interband_ε2_from_800_to_2500_nm": 7.1}, "structure": {"origin_choice": 2, "cell": {"a": 6.61}, "sites": [["Ta", "8a", 0.125, 0.125, 0.125], ["Nb", "8b", 0.375, 0.375, 0.375]], "relaxed_in": "r²SCAN", "starting_structure": "a calculated one from the Open Quantum Materials Database"}, "ground_state": {"method": "r²SCAN", "program": "dft", "energy_above_hull_meV_per_atom": 10, "magnetic_order": "none"}, "notes_on_the_results": {"notes": ["The mean ε₁ first rises through zero at 2.03 eV, but with an ε₂ of 11 that is too damped to count as a plasmon. The lowest zero that is sharp, or has little loss, is the plasmon at 10.11 eV.", "Up to 8 eV, the mean ε₂ of the transitions between bands has local peaks of 19 at 3.0 eV and 25 at 5.2 eV. It is already over 1 at 0.3 eV, the lowest energy that is looked at, so no onset is given. A clear window, in which it stays under 1 just above the plasmon, is looked for only where the plasmon lies under 5 eV.", "Between 0.5 and 5 eV, a small sphere of it in water absorbs with its most prominent peak at 4.16 eV, where its cross-section for each volume is 33 μm² per μm³ and ε is 1.0 + 12i. The sphere's plasmon needs ε₁ near −3.5 and a small ε₂."]}, "run_times": {"this_property": ["r²SCAN single point with independent-particle optics (4 atoms, 9×9×9 k-mesh, 70 bands, k·p interpolation between the k-points): 47 s on 4 vCPUs (Intel Xeon)."]}}